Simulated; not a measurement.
{"formula": "C22H30O4S2Si2", "space_group": "P-1", "property": "orbital make-up of the electronic states", "method": {"name": "r²SCAN+rVV10, with Löwdin's projections of the states", "program": "our DFT code", "known_error": "In our tests on 61 crystals, our DFT code and VASP agreed within 0.05 eV on a centre and 1 point on a share nine times in ten, but another choice of orbitals often changes a share by 10 to 60% of itself, and typically moves a centre by 0.1 eV, or by 0.3 for an early metal's d and 0.7 for a metal's p."}, "notes": ["Our DFT code projects the states on free atoms' orbitals, made orthogonal by Löwdin's method, and our own script averages over energy, so counts and shares are approximate.", "A shell's centre is the mean energy of the middle 80% of its filled states, over all its element's atoms, and its marks are the means around their 10% and 90% points. Its count includes its share of the bonds, so a formally empty shell has one too.", "Energies are from the valence-band top, and states are counted down to −12 eV. A shell may have gaps between its marks, so its centre is a mean and needn't be a level. Weight in a distant band can pull a mark far out, and the centre too.", "The shares of the highest filled and the lowest empty state are means over any states that are degenerate with them. Those within 0.3 eV can differ, since a flatter band nearby can outweigh that state.", "The rest of the states lies in shells that aren't named, such as most elements' outer s, or in no orbital, as between the atoms.", "The remaining notes are on the crystal's structure and ground state.", "In a crystal of molecules, the gap in r²SCAN+rVV10 was typically 35 to 45% narrower than by G₀W₀ in our tests."], "caution": "Some of these results are doubtful; see the notes after them.", "values": {"filled_shells": {"H 1s": {"electrons_per_atom": 0.7, "centre_eV": -5.47, "lower_mark_eV": -11.5, "upper_mark_eV": -2.8}, "Si 3p": {"electrons_per_atom": 1.9, "centre_eV": -4.31, "lower_mark_eV": -11.7, "upper_mark_eV": -1.5}, "C 2p": {"electrons_per_atom": 3.1, "centre_eV": -4.08, "lower_mark_eV": -8.3, "upper_mark_eV": -1.0}, "O 2p": {"electrons_per_atom": 4.8, "centre_eV": -3.27, "lower_mark_eV": -6.8, "upper_mark_eV": -1.7}, "S 3p": {"electrons_per_atom": 1.7, "centre_eV": -6.96, "lower_mark_eV": -10.7, "upper_mark_eV": -4.6}}, "shares_within_0.3_eV_of_the_valence_band_top_percent": {"C 2p": 94, "O 2p": 3, "H 1s": 1, "the rest": 2}, "shares_within_0.3_eV_of_the_conduction_band_bottom_percent": {"C 2p": 90, "S 3p": 2, "H 1s": 1, "O 2p": 1, "Si 3p": 1, "the rest": 5}, "shares_of_the_highest_filled_state_percent": {"C 2p": 94, "O 2p": 4, "H 1s": 1, "the rest": 2}, "shares_of_the_lowest_empty_state_percent": {"C 2p": 91, "S 3p": 2, "H 1s": 1, "O 2p": 1, "Si 3p": 1, "the rest": 5}}, "structure": {"cell": {"a": 5.631, "b": 9.516, "c": 11.12, "alpha": 86.59, "beta": 82.04, "gamma": 86.68}, "sites": [["H", "2i", -0.083, 0.1806, 0.175], ["H", "2i", 0.0771, 0.0313, 0.7101], ["H", "2i", 0.0262, 0.3425, 0.4616], ["H", "2i", 0.1876, 0.5019, 0.0345], ["H", "2i", 0.0787, 0.8383, 0.1307], ["H", "2i", 0.2597, 0.6795, 0.8847], ["H", "2i", 0.3357, 0.7427, 0.7337], ["H", "2i", 0.2895, 0.4253, 0.3957], ["H", "2i", 0.2497, 0.2469, 0.367], ["H", "2i", 0.4063, 0.4975, 0.1356], ["H", "2i", 0.3295, 0.3399, 0.0776], ["H", "2i", 0.3818, 0.9125, 0.5691], ["H", "2i", 0.3414, 0.7222, 0.1001], ["H", "2i", 0.4338, 0.7043, 0.471], ["H", "2i", 0.3032, 0.8782, 0.0046], ["Si", "2i", 0.0196, 0.4082, 0.2408], ["C", "2i", 0.0396, 0.0165, 0.619], ["C", "2i", 0.1847, 0.7208, 0.8036], ["C", "2i", 0.1767, 0.9307, 0.4188], ["C", "2i", 0.158, 0.3505, 0.38], ["C", "2i", 0.1744, 0.4331, 0.7216], ["C", "2i", 0.2127, 0.949, 0.539], ["C", "2i", 0.2577, 0.4422, 0.1099], ["C", "2i", 0.2698, 0.8308, 0.0968], ["C", "2i", 0.328, 0.3444, 0.684], ["C", "2i", 0.3624, 0.856, 0.3375], ["C", "2i", 0.4876, 0.7405, 0.3767], ["O", "2i", 0.3156, 0.0987, 0.8544], ["O", "2i", 0.3383, 0.0733, 0.1829], ["S", "2i", 0.4308, 0.9284, 0.1849]], "relaxed_in": "r²SCAN+rVV10", "starting_structure": "a measured one from the Crystallography Open Database"}, "ground_state": {"method": "r²SCAN+rVV10", "program": "our DFT code", "energy_above_hull_meV_per_atom": 332, "magnetic_order": "none"}, "notes_on_the_results": {"notes": ["What a shell has below the lowest energy that is counted, as in the 2s bands of N, O and F, is left out, so its count can be short. That limit may run through a band here, so the marks and centres of H 1s, Si 3p and S 3p may depend on it.", "The remaining notes are on the crystal's structure and ground state.", "The crystal's relaxation moved far from the starting structure.", "Its volume ends 6% smaller and its cell's b ends 8% shorter than in the measured structure from which it began. The calculation leaves out thermal and zero-point expansion."]}, "run_times": {"this_property": ["Our DFT code, r²SCAN+rVV10 single point with density of states (60 atoms, 45 k-points, 300-point k-mesh for the density of states): 74 s on 16 vCPUs (AMD EPYC)."]}}